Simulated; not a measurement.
{"formula": "PbBr2", "space_group": "Pnma", "property": "Seebeck coefficient against doping and temperature", "of": {"carriers": "electrons"}, "method": {"name": "Boltzmann equation at a constant relaxation time, on r²SCAN's bands with spin–orbit coupling and without rVV10", "program": "The DFT code and BoltzTraP2 26.3.1", "known_error": "In our only tests with gaps over 1 eV in r²SCAN, on three oxides and TiCoSb, whose gaps reach 2.2 eV, it fell short of all 14 measured coefficients, typically by a third. Our checks add no k-points between the lines that a note describes, so a value can occasionally be off by several times what they show, above all where many bands cross near an edge, as in a supercell."}, "notes": ["Each mass is that of one parabolic band with as many electrons and the same conductivity or Seebeck coefficient.", "The values without an axis are for grains of all orientations side by side.", "While one sign of carrier conducts, the coefficient depends on how the relaxation time changes with energy, and not on its length. The second set of values has scattering in proportion to the density of states, which in doped crystals missed measurements by more, nearly always falling short, and sometimes had the wrong sign.", "Doping only moves the Fermi level in the static crystal's bands, which is crude at 10²¹ per cm³. Phonon drag and polarons are left out, and whether the crystal can be so doped or so heated isn't calculated.", "The remaining notes are on the crystal's structure and ground state.", "Without spin–orbit coupling, the gap in r²SCAN+rVV10 of a halide of Tl or Pb is typically about 10% too narrow.", "With spin–orbit coupling a gap in r²SCAN+rVV10 is usually too narrow, so it needn't be nearer the real one than the gap without."], "caution": "Some of these results are doubtful; see the notes after them.", "structure": {"cell": {"a": 8.004, "b": 4.725, "c": 9.58}, "sites": [["Pb", "4c", 0.2344, 0.25, 0.0895], ["Br", "4c", 0.0172, 0.25, 0.8384], ["Br", "4c", 0.1419, 0.25, 0.4206]], "relaxed_in": "r²SCAN+rVV10", "starting_structure": "a measured one from the Crystallography Open Database"}, "values": {"net_doping_per_cm3": [1e+18, 1e+19, 1e+20, 1e+21], "seebeck_coefficient_microvolt_per_K": {"300 K": [-698, -500, -302, -111], "600 K": [-758, -560, -362, -164], "900 K": [-790, -591, -393, -194]}, "seebeck_coefficient_with_scattering_by_density_of_states_microvolt_per_K": {"300 K": [-696, -498, -301, -110], "600 K": [-760, -561, -363, -167], "900 K": [-790, -592, -393, -194]}, "seebeck_coefficient_by_axis_microvolt_per_K": {"a": {"300 K": [-705, -507, -310, -120], "600 K": [-764, -566, -367, -168], "900 K": [-798, -600, -401, -203]}, "b": {"300 K": [-695, -497, -298, -103], "600 K": [-753, -555, -356, -161], "900 K": [-787, -588, -390, -192]}, "c": {"300 K": [-707, -508, -311, -133], "600 K": [-772, -573, -375, -174], "900 K": [-794, -595, -396, -193]}}, "conductivity_over_relaxation_time_1e18_per_ohm_m_s": {"300 K": [0.0088, 0.088, 0.87, 8.4], "600 K": [0.0084, 0.084, 0.84, 8.3], "900 K": [0.0082, 0.082, 0.82, 8.1]}, "conductivity_over_relaxation_time_by_axis_1e18_per_ohm_m_s": {"a": {"300 K": [0.004, 0.04, 0.4, 4.1], "600 K": [0.0041, 0.041, 0.41, 4.1], "900 K": [0.0041, 0.041, 0.41, 4.1]}, "b": {"300 K": [0.018, 0.18, 1.8, 17], "600 K": [0.017, 0.17, 1.7, 16], "900 K": [0.016, 0.16, 1.6, 15]}, "c": {"300 K": [0.0043, 0.043, 0.43, 4.4], "600 K": [0.0046, 0.046, 0.47, 4.9], "900 K": [0.0047, 0.047, 0.47, 4.8]}}, "fermi_level_above_the_conduction_band_bottom_eV": {"300 K": [-0.15, -0.09, -0.03, 0.06], "600 K": [-0.35, -0.23, -0.11, 0.04], "900 K": [-0.56, -0.38, -0.2, 0.01]}, "conductivity_mass_in_electron_masses": {"300 K": [3.2, 3.2, 3.2, 3.4], "600 K": [3.3, 3.3, 3.3, 3.4], "900 K": [3.4, 3.4, 3.4, 3.5]}, "seebeck_mass_in_electron_masses": {"300 K": [4.9, 4.9, 4.8, 4.1], "600 K": [3.9, 3.9, 3.9, 3.5], "900 K": [3.3, 3.3, 3.3, 3.0]}, "highest_power_factor_over_relaxation_time_1e10_W_per_m_K2_s": {"300 K": 12, "600 K": 22, "900 K": 30}, "doping_at_that_power_factor_per_cm3": {"300 K": 5e+20, "600 K": 9e+20, "900 K": 1e+21}, "seebeck_coefficient_at_that_power_factor_microvolt_per_K": {"300 K": -168, "600 K": -171, "900 K": -194}, "gap_of_these_bands_eV": 2.91}, "ground_state": {"method": "r²SCAN+rVV10", "program": "dft", "energy_above_hull_meV_per_atom": 0, "magnetic_order": "none"}, "notes_on_the_results": {"notes": ["The bands have a gap of 2.91 eV, against a gap of 3.58 eV without spin–orbit coupling.", "Within 0.3 eV of their bottom, the conduction bands have minima at Γ (one valley) and at the zone-boundary point k = (0.5, 0, 0) (one valley, 0.04 eV higher). Here k is in the reciprocal axes of the conventional cell. Valleys with a barrier of under 15 meV between them count as one. Where two bands cross, the interpolation can make the crossing look like a valley.", "The sums count the calculated bands' states within 1.2 eV of the band edges, with BoltzTraP2's limit on the Fermi function's argument (fd._FD_XMAX) set to 60. For the second set, our script finds the mean squared velocity at each energy in bins of 0.005 meV, on up to eight randomly shifted k-meshes.", "BoltzTraP2 interpolated the bands from 607 k-points that symmetry leaves distinct, and misses further points near the edges by about 1 meV. The crystal's lattice planes lie up to 9.6 Å apart, so each k-point near a band edge was put on a line of 12 across the zone, at right angles to those planes. As a check, the sums were repeated with lines of half as many, and with a Fourier series that is smoother from one line to the next, each time with other random shifts. That changes the given tables of Seebeck coefficients and conductivities by 4% or less, with a coefficient's size taken as at least 86 μV/K and at most 500.", "The highest power factor is sought among the dopings of 10¹⁷ to 10²¹ per cm³ that give the coefficient the carriers' own sign, and leave the Fermi level within 0.5 eV of the gap. At 900 K it is still rising at one of those limits."]}, "run_times": {"this_property": ["r²SCAN single point, 2 runs (12 atoms): 5 s (45 k-points) and 7 s (108 k-points) on 4 vCPUs (AMD EPYC).", "r²SCAN single point with band energies, 3 runs (12 atoms, 45 k-points): from 5 s (bands at 56 k-points) to 9 s (bands at 77 k-points) on 16 vCPUs, summing to 21 s.", "r²SCAN single point with band energies (12 atoms, 45 k-points, bands at 30 k-points): 9 s on 4 vCPUs (AMD EPYC).", "r²SCAN+SOC single point with band energies, 4 runs (12 atoms, 45 k-points): from 5 s (bands at 9 k-points) to 73 s (bands at 162 k-points) on 16 vCPUs, summing to 1.8 min.", "r²SCAN+SOC single point with band energies, 2 runs (12 atoms, 45 k-points, bands at 171 k-points): 62 s to 2.0 min each on 16 vCPUs (Intel Xeon).", "BoltzTraP2, band interpolation and Boltzmann transport, 3 runs (12 atoms, 17 bands): from 21 s to 34 s (both of those: 607 irreducible k-points) on 4 vCPUs (AMD EPYC), summing to 81 s.", "BoltzTraP2, band interpolation and search for valleys (12 atoms, 17 bands, 271 irreducible k-points): 6 s on 4 vCPUs (AMD EPYC).", "Together these used 89 vCPU-minutes."]}}